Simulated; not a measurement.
{"formula": "CuGa2S4", "space_group": "P-42m", "property": "surface energy and work function", "of": {"face": "(1 0 0)", "termination": "half a plane of Ga, with 2 S at 1.23 Å beneath it as cut"}, "method": {"name": "r²SCAN on a slab", "program": "dft", "known_error": "In our r²SCAN tests on four faces of Fe and Ni, work functions were 0.25 to 1.0 eV too low, and Fe's mean surface energy matched measurement; other magnets' are untested."}, "notes": ["The slab was started in the crystal's magnetic order, and no other was tried at the face.", "The surface stress is rough: in our test on one face of a metal, it went from 0.8 to 1.9 N/m with the mesh and the thickness.", "The cut leaves half of one plane on each side, and a face that ends in a whole plane can have very different values.", "The cut breaks 7.2 Ga–S (2.28 Å) bonds per nm², for the two new faces together.", "The slab is bare and stoichiometric. A learned potential (PET-OMat) chose its cut and starting positions, from which r²SCAN relaxed it. A reconstruction may have been missed, and no other thickness was tried."], "caution": "Some of these results are doubtful; see the notes after them.", "values": {"surface_energy_J_per_m2": 0.45, "work_function_eV": 6.0, "tensile_surface_stress_averaged_over_directions_N_per_m": -0.2, "outer_atoms_move_out_from_slab_middle_A": {"Ga": -2.05}}, "structure": {"cell": {"a": 5.086, "c": 5.487}, "sites": [["Cu", "1a", 0, 0, 0], ["Ga", "2f", 0.5, 0, 0.5], ["S", "4n", 0.2578, 0.2578, 0.2439]], "relaxed_in": "r²SCAN", "starting_structure": "a calculated one from the Alexandria database", "slab": {"atoms": 84, "thickness_A": 15.3, "surface_cell": {"a": 10.17, "b": 10.97, "gamma": 90.0}}}, "ground_state": {"method": "r²SCAN", "program": "dft", "energy_above_hull_meV_per_atom": 65, "magnetic_order": "antiferromagnetic"}, "notes_on_the_results": {"notes": ["Relaxing forms new S–S bonds of 2.15 Å.", "It moves Ga atoms by up to 2.0 Å, so the values are of a face that has rearranged, and may no longer end as it was cut.", "The remaining notes are on the crystal's structure and ground state.", "DFT often gives a metal weak moments that the real one lacks, so this one's may not be real."]}, "run_times": {"this_property": ["The learned potential PET-OMat, first guess at the structure, which DFT may not use (14 atoms): 9 s on 4 vCPUs (AMD EPYC).", "The learned potential PET-OMat, screening and relaxations of candidate slabs, 5 runs: from 49 s (at most 96 atoms, 1 face) to 6.3 min (at most 96 atoms, 12 faces) on 16 vCPUs (AMD EPYC), summing to 12 min.", "r²SCAN relaxation in a fixed cell, 4 runs (spin-polarised, cell with vacuum): from 1.7 min (28 atoms, 32 k-points, 5 steps) to 5.5 min (84 atoms, 16 k-points, 9 steps) on 16 vCPUs, summing to 13 min.", "r²SCAN single point, 7 runs (spin-polarised): from 71 s (28 atoms, 390 k-points) to 8.6 min (56 atoms, 40 k-points, cell with vacuum) on 16 vCPUs (Intel Xeon), summing to 27 min.", "Together these used 14 vCPU-hours.", "These runs were for 4 cuts of its faces together."]}}